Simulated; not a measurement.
{"property": "capture of carriers at a defect's level", "host": "zinc-blende GaP", "formula": "GaP", "space_group": "F-43m", "defect": "Cu on a site of Ga", "symbol": "Cu_Ga", "level": "(-1/-2)", "series": ["Capture at the levels of Cu_Ga in zinc-blende GaP", "Capture at the (-1/-2) level of Cu_Ga in zinc-blende GaP, alone and with a neighbouring defect", "Capture at the (-1/-2) level of defects on a site of Ga in zinc-blende GaP", "Capture at the (-1/-2) level of Cu on a cation's site, in several hosts"], "method": "Every value is calculated by DFT, and not measured, in our plane-wave PAW DFT code. Each is under its method's name: the screened hybrid HSE06; DD-r²SCAN, which is r²SCAN with a share of 1/ε∞ = 0.107 of unscreened exact exchange; the middle-range hybrid HISS; or plain r²SCAN, whose gap is too narrow. The cell has 216 sites, on r²SCAN's lattice, with one mean-value k-point and smooth cutoffs centred on 360 eV (HSE06 and HISS) and 450 eV (DD-r²SCAN and r²SCAN). Each charge's start came from a search of many sites, shapes and spins in r²SCAN and HSE06. HSE06 relaxed those starts. To find two states that a downhill path joins, one charge's structure is then given the other charge and relaxed. Each method relaxed both states at those spins, and followed each along the line through the minima, with closed shells kept unpolarised. Lower electronic states were searched for at both minima's structures, and not at the other points. The points take a looser SCF tolerance than the default, which moved a test's energy by under 0.2 meV. Where the carrier leaves its orbital on the defect, the difference of the two curves is extended as a straight line. Levels have Kumagai and Oba's correction (Phys. Rev. B 89, 195205), and count from that method's own band edges. The ions beyond the cell are added, as a second vibration that a point charge displaces, to the relaxation energies, Huang–Rhys factors, light, barriers and cross-sections. Cross-sections follow Alkauskas, Yan and Van de Walle (Phys. Rev. B 90, 075202), on each method's anharmonic curves. All take HSE06's electron–phonon coupling with the bands within 26 meV of the edge, uncorrected for the cell's charge, and a point charge's Sommerfeld factor at HSE06's harmonic mean mass. That analysis is by our own code. There is no spin–orbit coupling, dispersion term, vibrational entropy or narrowing of the gap by vibrations.", "lab_check": {"result": "This kind missed most of the marks that were set before it was compared with measurements. Only its levels passed. The figures are HSE06's, mostly for Si, Ge and GaN, and no gate oxide or silicon nitride was checked.", "levels": "Passed in HSE06 and DD-r²SCAN, and missed in the other two. 55 of 57 were found, and missed by 0.13 eV on average (10% of the gap), and by up to 0.67. DD-r²SCAN's missed by 0.13, HISS's by 0.18 and r²SCAN's by 0.28. Differences within a host missed by 0.14 eV, which is 90% of their mean size, though those over 0.2 eV had the right sign in 93% of pairs. The only three in oxides (Ga₂O₃ and ZnO) were all about 0.4 eV too shallow (34 to 71% of their depth). HSE06's gaps of GaN and AlN are 8% too narrow, and the other hybrids' 5 to 16% too wide. Oxides' gaps may be further off.", "relaxation_energies": "Missed. 20 were too large by 0.17 eV on average (53% of the measured mean), as an offset and not a factor, and the other hybrids' were larger still. In GaN about 0.07 eV of that comes from how the measured ones are defined. Changes within a host were good to 28%, and those over 0.1 eV had the right sign in 96% of pairs. Ten phonon energies were 37% too low, largely as they leave out the ions beyond the cell.", "light": "Missed. All 16 energies were too low, by 0.45 eV on average (17%; DD-r²SCAN's missed by 12% and HISS's by 11%) and by up to 1.3 in ZnO, though changes over 0.2 eV within a host all had the right sign. Ten widths in GaN were within 11% on average, but their order was unreliable.", "cross_sections": "Missed badly. 30 of 44 got a value. The 16 that release under three times their relaxation energy were off by a median factor of 10, and by up to 10⁵. The other 14 were off by a median factor of about 6,000, and by up to 10¹⁰ or more, nearly all too low, as were all 7 at attractive centres.", "barriers": "Missed. The cross-sections' own had a value for only 11, which missed by 0.02 eV on average, or as much as their size. Of the 16 classical barriers on the curves, 8 were under 0.1 eV, and the rest were 0.12 to 2.3 eV. So a high barrier or a small cross-section here doesn't show that the real capture is slow."}, "known_error": "A random sample, of 69 levels of 25 defects, was repeated in HSE06 in a cell about twice as large, at one k-point. In gaps over 2 eV the levels moved by 0.3% of the gap on average, the relaxation energies by 1.5% of their mean and the barriers by 5% of theirs. In narrower gaps those were 1.3%, 7% and 27%, the last mostly in a few cases. Cross-sections typically moved under twofold, but at worst by over 10⁵ (in Ge). By the later, fuller set of those repeats, about one in nine distances between the minima, and one in seven Huang–Rhys factors, moved by 10% or more. Searching 26 crossings in all coordinates changed their barriers by about 20% of their mean, and lowered 5 by over 0.1 eV. In a small cell, VASP's HSE06 repeated 172 sums of the two relaxation energies to 0.3% of their mean in the wider gaps, and to 0.5% in the narrower. In one more it ended in another electronic state, and was 55% higher. A barrier that rests on an extended curve is rough. Searching 47 defects again, with three times the random moves, found a state that was over 0.1 eV lower at 5 of their 154 stable charges (3%), all in oxides.", "definitions": "Q is the mass-weighted distance along the straight line from the higher charge's minimum (x = 0) to the lower's (x = 1). A charge's relaxation energy is its energy at the other's structure above its own minimum. Its phonon energy is from the cell's curvature along Q about that minimum, and its Huang–Rhys factor counts the phonons in its relaxation. A barrier on the curves is the least classical energy at which the two states meet, with the carrier at its band's edge. Tunnelling or a crossing off the line can make a real activation energy far lower, and a repulsive centre's field adds to it. Marcus's is (released − λ)²/4λ, for the mean relaxation energy λ, where the two are within twofold. A capture is inverted if it releases more than the final charge's relaxation energy. Light's energies are vertical ones, between the level and that band's edge. They're given where they lie in the gap and both charges keep the carrier on the defect, and don't show that it glows. A width is at half height, for a Gaussian. It takes one vibration along the line for all those in the cell, and so is narrower than they would give wherever soft and stiff ones both take part. A cross-section is for direct capture by many phonons alone, into one final structure, and is the coefficient over √(3kT/m), with the density-of-states mass. It leaves out capture through excited or hydrogen-like states, other vibrations, Auger capture and light, so a real one can be far larger. The carrier is taken to be in its band, though many oxides trap holes by themselves. A host's atom between the sites, with an empty site beside it, has sometimes just swung aside by about 1 Å, with its bonds whole. A small v is a vacancy.", "notes_with_values_in_HSE06_unless_they_name_another_method": ["Some of these results are doubtful; see the notes after them."], "band_gap_eV": {"HSE06": 2.26, "DD-r²SCAN": 2.35, "HISS": 2.54, "r²SCAN": 1.85}, "level_above_valence_band_eV": {"HSE06": 0.81, "DD-r²SCAN": 0.88, "HISS": 0.94, "r²SCAN": 0.66}, "distance_between_the_minima_u½Å": {"HSE06": 1.73, "DD-r²SCAN": 1.62, "HISS": 1.68, "r²SCAN": 1.44}, "longest_move_of_an_atom_Å": {"HSE06": 0.07, "DD-r²SCAN": 0.06, "HISS": 0.07, "r²SCAN": 0.06}, "part_of_each_relaxation_energy_from_ions_beyond_the_cell_eV": 0.02, "states": [{"charge": -1, "net_spin_μB": 1, "structure_in_HSE06": "One Cu lies on a 4-fold site of Ga, with 4 P at 2.29 to 2.31 Å.", "relaxation_energy_eV": {"HSE06": 0.13, "DD-r²SCAN": 0.12, "HISS": 0.15, "r²SCAN": 0.1}, "phonon_energy_meV": {"HSE06": 18, "DD-r²SCAN": 18, "HISS": 19, "r²SCAN": 17}, "Huang_Rhys_factor": {"HSE06": 6.7, "DD-r²SCAN": 6.1, "HISS": 7.0, "r²SCAN": 4.7}}, {"charge": -2, "net_spin_μB": 0, "structure_in_HSE06": "One Cu lies on a 4-fold site of Ga, with 4 P at 2.28 Å.", "relaxation_energy_eV": {"HSE06": 0.14, "DD-r²SCAN": 0.13, "HISS": 0.15, "r²SCAN": 0.11}, "phonon_energy_meV": {"HSE06": 18, "DD-r²SCAN": 19, "HISS": 20, "r²SCAN": 18}, "Huang_Rhys_factor": {"HSE06": 6.9, "DD-r²SCAN": 6.2, "HISS": 7.0, "r²SCAN": 5.0}}], "electron_capture": {"reaction": "Cu_Ga(-1) + e⁻ → Cu_Ga(-2)", "centre": "repulsive", "energy_released_eV": {"HSE06": 1.45, "DD-r²SCAN": 1.48, "HISS": 1.61, "r²SCAN": 1.19}, "barrier_on_the_curves_eV": {"HSE06": "over 2.5", "DD-r²SCAN": "over 2.5", "HISS": "over 2.5", "r²SCAN": "over 2.5"}, "Marcus's_barrier_eV": {"HSE06": "over 2.5", "DD-r²SCAN": "over 2.5", "HISS": "over 2.5", "r²SCAN": "over 2.5"}, "emitted_light_eV": {"HSE06": 1.31, "DD-r²SCAN": 1.34, "HISS": 1.45, "r²SCAN": 1.09}, "its_width_at_0_K_eV": {"HSE06": 0.13, "DD-r²SCAN": 0.13, "HISS": 0.14, "r²SCAN": 0.12}, "absorbed_light_that_frees_the_carrier_eV": {"HSE06": 1.58, "DD-r²SCAN": 1.6, "HISS": 1.76, "r²SCAN": 1.29}, "doubts_on_the_cross_section": "In HSE06 the capture releases over three times its relaxation energy, where one vibration gives far too little, and other routes usually take over. The coupling is that of one of several orbitals of nearly the same energy, so the carrier's own may differ.", "direct_multiphonon_cross_section_at_300_K_cm²": {"HSE06": "under 1e-24", "DD-r²SCAN": "under 1e-24", "HISS": "under 1e-24", "r²SCAN": "under 1e-24"}, "in_HSE06": {"coupling_eV_per_u½Å": 0.0045, "coupling_taken_at": "Cu_Ga(-2)", "Sommerfeld_factor_at_300_K": 0.027}}, "hole_capture": {"reaction": "Cu_Ga(-2) + h⁺ → Cu_Ga(-1)", "centre": "attractive", "energy_released_eV": {"HSE06": 0.81, "DD-r²SCAN": 0.88, "HISS": 0.94, "r²SCAN": 0.66}, "barrier_rests_on_an_extended_curve_in": "HSE06, DD-r²SCAN, HISS and r²SCAN", "Marcus's_barrier_eV": {"HSE06": 0.83, "DD-r²SCAN": 1.1, "HISS": 1.02, "r²SCAN": 0.75}, "emitted_light_eV": {"HSE06": 0.68, "DD-r²SCAN": 0.75, "HISS": 0.79, "r²SCAN": 0.56}, "its_width_at_0_K_eV": {"HSE06": 0.13, "DD-r²SCAN": 0.13, "HISS": 0.14, "r²SCAN": 0.11}, "absorbed_light_that_frees_the_carrier_eV": {"HSE06": 0.95, "DD-r²SCAN": 1.01, "HISS": 1.09, "r²SCAN": 0.76}, "doubts_on_the_cross_section": "In HSE06 the capture releases over three times its relaxation energy, where one vibration gives far too little, and other routes usually take over. An attractive centre often captures much faster through its hydrogen-like states.", "direct_multiphonon_cross_section_at_300_K_cm²": {"HSE06": 7.2e-22, "DD-r²SCAN": 5.9e-24, "HISS": 1.9e-23, "r²SCAN": 1.3e-20}, "its_range_among_the_hybrids_in_decades": 2.1, "in_HSE06": {"coupling_eV_per_u½Å": 0.022, "coupling_taken_at": "Cu_Ga(-1)", "Sommerfeld_factor_at_300_K": 14.0, "coefficient_at_300_K_cm³_per_s": 1e-14, "cross_section_cm²": {"150 K": 8.9e-24, "450 K": 2.6e-20}, "its_activation_energy_near_300_K_eV": 0.21}}, "agreement_between_methods": {"the_level_lies": {"in the gap's lower half": "HSE06, DD-r²SCAN, HISS and r²SCAN"}, "the_lower_barrier_on_the_curves_is": {"the hole's": "HSE06, DD-r²SCAN, HISS and r²SCAN"}, "the_electron's_capture_is": {"inverted": "HSE06, DD-r²SCAN, HISS and r²SCAN"}, "the_hole's_capture_is": {"inverted": "HSE06, DD-r²SCAN, HISS and r²SCAN"}, "range_of_λ_among_the_hybrids_as_percent_of_its_mean": 17}, "atoms_in_HSE06": {"orbital_that_takes_the_carrier": "By Löwdin's projections at x = 0.5 and one k-point, which can make like atoms differ, it has 24% on Cu1 (mostly d), 24% on P4 (mostly p), 8% on P1 (mostly p) and 7% on P2 (mostly p), and 8% on the half of the atoms that is furthest from the defect.", "bonds_and_near_distances_that_change_most_Å_from_-1_to_-2": ["Ga3–P4 2.360 → 2.319", "Ga4–P4 2.358 → 2.319", "Ga1–P1 2.358 → 2.319", "Ga2–P2 2.356 → 2.319", "P4–Cu1 2.308 → 2.283", "P3–Cu1 2.302 → 2.281"], "columns": "atom | place at x = 0, in Å from the defect's middle | move to x = 1, in Å | moments at x = 0 and 1, in μB | Bader charges likewise", "nearest_atoms": ["Cu1 | 0.00 0.00 0.00 | -0.02 -0.02 0.02 | 0.31 0.00 | 0.33 0.24", "P1 | 1.26 -1.40 -1.30 | 0.03 0.06 0.00 | 0.07 0.00 | -0.87 -0.88", "P2 | 1.27 1.30 1.40 | 0.03 0.00 -0.06 | 0.07 0.00 | -0.88 -0.88", "P3 | -1.36 1.31 -1.32 | 0.01 -0.02 0.02 | 0.02 0.00 | -0.91 -0.87", "P4 | -1.29 -1.35 1.35 | -0.05 0.01 -0.01 | 0.20 0.00 | -0.80 -0.88", "Ga1 | 2.64 -0.06 -2.66 | 0.03 -0.01 -0.01 | 0.02 0.00 | 0.96 0.96", "Ga2 | 2.64 2.66 0.06 | 0.03 0.01 0.01 | 0.02 0.00 | 0.96 0.96", "Ga3 | -2.69 -0.02 2.71 | -0.02 -0.05 0.01 | 0.02 0.00 | 0.96 0.96", "Ga4 | -2.69 -2.71 0.02 | -0.02 0.00 0.05 | 0.02 0.00 | 0.96 0.96", "Ga5 | -0.02 -2.74 2.74 | -0.05 0.03 -0.03 | 0.01 0.00 | 0.96 0.95"]}, "curves_in_HSE06": {"columns": "x | Q in u½Å | the cell's energy in eV above its own minimum, of Cu_Ga(-1) | of Cu_Ga(-2). Brackets mark a point that the curve leaves out, as one charge's electrons are changing their state there or before it, and a dash one that wasn't obtained.", "points": ["-4.89 | -8.48 | 2.588 | 3.718", "-3.56 | -6.17 | 1.393 | 2.286", "-2.32 | -4.02 | 0.598 | 1.237", "-1.12 | -1.95 | 0.141 | 0.514", "0.00 | 0.00 | 0.000 | 0.116", "0.25 | 0.43 | 0.007 | 0.065", "0.50 | 0.87 | 0.028 | 0.029", "0.75 | 1.30 | 0.062 | 0.007", "1.00 | 1.73 | 0.110 | 0.000", "2.10 | 3.63 | (0.318) | 0.142", "3.25 | 5.64 | – | 0.602", "4.43 | 7.67 | – | 1.400", "5.67 | 9.82 | – | 2.598"]}, "host_crystal": {"primitive_cell_Å": ["2.7260 -2.7260 0.0000", "-2.7260 0.0000 -2.7260", "2.7260 2.7260 0.0000"], "supercell_matrix": [[-3, -6, -3], [-3, 0, 3], [-3, 0, -3]], "nearest_image_Å": 16.4, "means_over_directions_in_r²SCAN": {"optical_permittivity": 9.38, "static_permittivity": 11.4, "mean_longitudinal_optical_phonon_meV": 49}, "masses_of_one_band_and_valley_in_HSE06": {"electron": {"density_of_states": 0.38, "harmonic_mean": 0.3}, "hole": {"density_of_states": 0.66, "harmonic_mean": 0.23}}}, "notes_on_the_results": {"notes_with_values_in_HSE06_unless_they_name_another_method": ["In this host bonds that should be equal can come out slightly unequal. "]}, "run_times": ["HSE06 relaxation and search for lower electronic states in our DFT code, 3 runs (216 atoms): 30 to 81 s each on one H100.", "HSE06 in our DFT code: both charges' relaxations, the points of both curves, and the searches for lower electronic states (216 atoms): 445 s on one H100.", "HSE06 relaxation of the perfect supercell, and band edges in the primitive cell, in our DFT code (216 atoms): 11 s on one H200.", "HSE06 electron–phonon couplings with the band edges in our DFT code (216 atoms): 349 s on one H100.", "DD-r²SCAN in our DFT code: both charges' relaxations, the points of both curves, and the searches for lower electronic states (216 atoms): 589 s on one H100.", "DD-r²SCAN relaxation of the perfect supercell, and band edges in the primitive cell, in our DFT code (216 atoms): 14 s on one H200.", "HISS in our DFT code: both charges' relaxations, the points of both curves, and the searches for lower electronic states (216 atoms): 481 s on one H100.", "HISS relaxation of the perfect supercell, and band edges in the primitive cell, in our DFT code (216 atoms): 25 s on one H200.", "r²SCAN in our DFT code: both charges' relaxations, the points of both curves, and the searches for lower electronic states (216 atoms): 2,956 s on 32 vCPUs (AMD EPYC 9755).", "r²SCAN relaxation of the perfect supercell, and band edges in the primitive cell, in our DFT code (216 atoms): 47 s on 32 vCPUs (Intel Xeon)."]}